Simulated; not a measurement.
{"formula": "KYb(CO3)2", "space_group": "C2/c", "property": "lattice thermal conductivity", "of": {"temperature_K": 600}, "method": {"name": "the phonons' Boltzmann equation with three-phonon, four-phonon and isotope scattering but none by spins, and wave-like tunnelling between branches, on forces from r²SCAN", "program": "The DFT code, phono3py 4.13 and FourPhonon 1.3, with our own scripts for the force constants", "known_error": "In our tests near 300 K, some in PBEsol, crystals that were too anharmonic for this method or had imaginary modes came out at 0.3 to 4 times the measured value."}, "notes": ["The crystal is taken as perfectly ordered, and any mixing of its elements on one kind of site, as in a solid solution, would usually lower the conductivity, and greatly if their masses differ widely.", "The forces are those of the ferromagnetic state that was calculated, at 0 K. Heat that the spins carry is left out, and so is their scattering of phonons. That scattering would lower the lattice's part, above all where the spins are disordered. In our test at 300 K, MnF₂, MnO and MnTe, and NiO and Fe₂O₃ with a U, came out at 0.7 to 1.4 times their measured conductivities, but Cr₂O₃ at 3.4 times.", "An element's sites are numbered in the order in which the structure lists them.", "Wavevectors q are in the reciprocal axes of the conventional cell.", "The values leave out spin–orbit coupling.", "The remaining notes are on the crystal's structure and ground state.", "r²SCAN binds trivalent Yb too weakly, by about 0.6 eV for each Yb atom beyond its usual error, and divalent YbCl₂ by 0.4, in our tests against measurement. It also puts Yb's filled 4f levels too high, which narrows the gap of a compound of divalent Yb or closes it.", "Beside the open 4f shell of trivalent Ce, Eu or Yb, the gap in r²SCAN usually opens at the 4f levels, and was 4 to 8 times too narrow in our tests on five oxides.", "r²SCAN can choose the wrong magnetic order, or give one to a crystal that really has none."], "caution": "Some of these results are doubtful; see the notes after them.", "values": {"conductivity_W_per_m_K": null}, "structure": {"cell": {"a": 8.372, "b": 9.444, "c": 6.835, "beta": 110.31}, "sites": [["K", "4e", 0, 0.1235, 0.25], ["Yb", "4e", 0, 0.5926, 0.25], ["C", "8f", 0.232, 0.3763, 0.2538], ["O", "8f", 0.0836, 0.3836, 0.104], ["O", "8f", 0.1727, 0.2302, 0.727], ["O", "8f", 0.2309, 0.0196, 0.6184]], "relaxed_in": "r²SCAN", "starting_structure": "a calculated one from the Materials Project"}, "ground_state": {"method": "r²SCAN", "program": "dft", "energy_above_hull_meV_per_atom": 0, "magnetic_order": "ferromagnetic", "kind_of_order_is_decided_in_this_method": false}, "notes_on_the_results": {"notes": ["The conductivity isn't settled, since the calculation gives its phonons a mean width of 25.0% of their frequencies, counting none as over 100%, which is too wide for the method, whose limit is 8%. That width may be the method's error, since the crystal has stiff bonds, with phonons up to 1645 cm⁻¹, and where such bonds swing, as in a molecular ion, this method can overstate four-phonon scattering. Without four-phonon scattering, whose calculated rates are unsure once they are so high, the mean width would be 7.5%. The fitted force constants give no imaginary phonon.", "The solution itself came to 0.77 W/(m K), as a mean over directions. That and the figures below may be far off, and count as no values. In our tests, crystals that were too anharmonic mostly came out at 0.4 to 0.9 times their measured conductivities, but CuI at 4 times. The force constants were fitted to the forces in 70 randomly displaced supercells, with Born charges found by perturbation theory with PBEsol+U, on the crystal as relaxed in that, with a U of 5.4 eV on Yb.", "By direction, the solution came to 0.73 W/(m K) along a, 0.86 along b and 0.64 along c, and its principal values are 0.60, 0.85 and 0.86. The lowest lies 24° from c.", "The heat capacity is 2.73 MJ/(m³ K). In displacements as large as classical thermal motion's, the cubic forces are 19% of the harmonic ones. The strongest bonds set that figure, which says little of a loosely held atom. Over all the modes, most of which carry little heat, the phonons' widths are on average 25.0% of their frequencies, and would be 7.5% without four-phonon scattering. Four-phonon collisions make 61% of the scattering of those that carry the heat.", "Half of the heat is carried by phonons below 45 cm⁻¹, and nine tenths below 304, in a spectrum that reaches 1645 and whose widest gap runs from 360 to 653. Half is carried by free paths of over 1.4 nm, in modes that hold 0.72% of the heat capacity. Half is carried by phonons that are faster than 2.5 km/s, and half by those that live longer than 0.60 ps. These medians follow whichever modes still carry the heat, so more scattering can raise them.", "By frequency, in steps of 100 cm⁻¹ from zero, the shares of the heat are 70, 14, 5, 4, 0, 0, 1 and 2%, with 3% above 800. By branch, counted from the lowest at each wavevector, the first 6 carry 17, 31, 16, 2, 2 and 2%, and the other 54 together 31%.", "These are the 8 modes with the largest shares of the heat on this mesh of 350 wavevectors, each with its number of equivalent wavevectors, its frequency, speed and lifetime, and their joint share: branch 2 at q = (0, 0, 1/7), ×2, 19 cm⁻¹, 2.6 km/s, 11 ps, 5.5%; branch 3 at q = (0, 1/5, 0), ×2, 39 cm⁻¹, 5.4 km/s, 1.9 ps, 4.0%; branch 2 at q = (1/5, 1/5, 0), ×4, 30 cm⁻¹, 3.1 km/s, 2.4 ps, 3.3%; branch 3 at q = (0, 1/5, 1/7), ×4, 45 cm⁻¹, 4.5 km/s, 1.1 ps, 2.9%; branch 3 at q = (0, 0, 1/7), ×2, 32 cm⁻¹, 4.0 km/s, 2.3 ps, 2.8%; branch 2 at q = (1/5, 1/5, −1/7), ×4, 27 cm⁻¹, 2.5 km/s, 3.0 ps, 2.7%; branch 2 at q = (0, 1/5, 1/7), ×4, 34 cm⁻¹, 3.2 km/s, 1.7 ps, 2.4%; branch 2 at q = (1/5, 0, 0), ×2, 31 cm⁻¹, 3.4 km/s, 2.0 ps, 2.1%. The modes nearest Γ also stand for the longer waves that the mesh misses, so their shares, and those of the lowest frequencies, depend on the mesh. The four-phonon rates are sampled at random, so the lifetime and share of a mode that is scattered mostly that way can be far off.", "It would be 61% higher without four-phonon scattering, the same with one isotope of each element, and the same by relaxation times, which treat every collision as resisting the flow. Tunnelling between modes gives 73% of it, or 0.56 W/(m K), which is left out of the shares of the heat above. Our own correction for the longest sound waves, which phono3py's mesh samples poorly, gives 4% of the conductivity. In grains of 100 nm, whose walls scatter every phonon, it is 0.76 W/(m K), or 99% as much. That includes 0.56 W/(m K) of tunnelling, which was calculated again with the walls' scattering added to the modes' widths. Of the heat in those grains, tunnelling aside, half is carried below 46 cm⁻¹ and nine tenths below 308, and the lowest three branches carry 63%. With tunnelling, the conductivity within such a grain is 0.72 W/(m K) along a, 0.86 along b and 0.62 along c. Tunnelling isn't calculated again for the mean values without four-phonon scattering and with one isotope of each element, but is held at 0.56 W/(m K).", "By the fitted force constants, the lowest optical mode at Γ is 73 cm⁻¹, moving the atoms mostly along a, with 53% of its kinetic energy on Yb, 30% on O (23% on O2) and 13% on K; and the lowest mode of the waves that double the cell, at q = (1/2, 1/2, 0), is 31 cm⁻¹, with 66% of its kinetic energy on Yb and 27% on O (11% on O2). Under 40 cm⁻¹ the fit can be off by tens of cm⁻¹, and can hide a weak instability. A mode can be low because its atoms are heavy, so these shares needn't show which atom is held most loosely.", "At 600 K its phonons are strongly damped. Heat then also shifts their frequencies, which is left out, and can change the value by a third or more. The widths and the four-phonon share may be too high, and the conductivity too low, since the crystal has stiff bonds, with phonons up to 1645 cm⁻¹, and where such bonds swing, as in a molecular ion, this method can overstate four-phonon scattering.", "Its harmonic spectrum, by frozen waves, isn't settled, since shifts of the atoms by about 0.003 Å changed the energy or the moments by more than harmonic forces allow. So its stability isn't known, and the same may have spoilt the numbers here.", "The remaining notes are on the crystal's structure and ground state.", "The magnetic order is undecided, since the lowest states are too close to rank with confidence."]}, "run_times": {"this_property": ["Drawing of randomly displaced supercells: 2 s on 4 vCPUs (AMD EPYC).", "r²SCAN single point, 74 runs (spin-polarised): from 18 s (60 atoms, 6 k-points) to 2.3 min (100 atoms, 16 k-points) on 16 vCPUs (AMD EPYC), summing to 75 min.", "PBEsol+U single point, 4 runs (20 atoms, spin-polarised): from 10 s (3×3×3 k-mesh, light settings) to 32 s (45 k-points) on 4 vCPUs (AMD EPYC), summing to 78 s.", "PBEsol+U single point (20 atoms, 160 k-points, spin-polarised): 29 s on 16 vCPUs (AMD EPYC).", "PBEsol+U search for the lowest filling of the orbitals, 2 runs (20 atoms, 12 k-points, spin-polarised, light settings): 13 s to 1.8 min each on 4 vCPUs (AMD EPYC).", "PBEsol+U relaxation (20 atoms, 84 k-points, spin-polarised, 10 steps): 1.9 min on 16 vCPUs (AMD EPYC).", "PBEsol+U single point with band energies, 2 runs (20 atoms, 160 k-points, spin-polarised): 28 s (bands at 25 k-points) and 34 s (bands at 90 k-points) on 16 vCPUs (AMD EPYC).", "PBEsol+U DFPT permittivity and Born charges with their ground state (20 atoms, 100 k-points, spin-polarised): 8.7 min on 16 vCPUs (AMD EPYC).", "phono3py and FourPhonon, phonon Boltzmann transport with three-phonon scattering and randomly sampled four-phonon processes, after a fit of force constants to given forces (20 atoms, 350 three-phonon q-points): 5.7 min on 16 vCPUs (AMD EPYC).", "Together these used 25 vCPU-hours."]}}